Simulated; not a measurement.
{"formula": "Cu3Zn3Te2O12", "space_group": "I2_13", "property": "orbital make-up of the electronic states", "method": {"name": "r²SCAN+U (U = 3 eV on Cu), with Löwdin's projections of the states", "program": "our DFT code", "known_error": "In our tests on eleven compounds of Cr to Ni, VASP's U, which acts on other orbitals than our DFT code's, gave the d states 1 to 9 points more of the valence edge, in one made the lowest empty state another band's, and moved the d states' centre up by up to 0.4 eV and the anion's p down by up to 0.6 in the five where those were compared, while another choice of orbitals often changes a share by 10 to 60% of itself."}, "notes": ["Our DFT code projects the states on free atoms' orbitals, made orthogonal by Löwdin's method, and our own script averages over energy, so counts and shares are approximate.", "A shell's centre is the mean energy of the middle 80% of its filled states, over all its element's atoms, and its marks are the means around their 10% and 90% points. Its count includes its share of the bonds, so a formally empty shell has one too.", "What a shell has below the lowest energy that is counted, as in the 2s bands of N, O and F, is left out, so its count can be short.", "In our tests against measurement (in arXiv:1505.05245 and arXiv:2007.11150), r²SCAN put the d states of Zn and Cd 1.6 to 3.2 eV too high.", "Energies are from the valence-band top, and states are counted down to −12 eV, or −17 for Zn 3d and Te 5s. A shell may have gaps between its marks, so its centre is a mean and needn't be a level. Weight in a distant band can pull a mark far out, and the centre too.", "The U lowers the filled states of the shell that it acts on and raises the empty ones, so these figures depend on its size.", "The shares of the highest filled and the lowest empty state are means over any states that are degenerate with them. Those within 0.3 eV can differ, since a flatter band nearby can outweigh that state.", "The rest of the states lies in shells that aren't named, such as most elements' outer s, or in no orbital, as between the atoms. At the lowest empty state it is so large that the named shells are a poor description. Most metals' empty p shells aren't projected on, so their neighbours' counts and shares take in part of that weight.", "These states are calculated without spin–orbit coupling, which would split Te 5p.", "The remaining notes are on the crystal's structure and ground state.", "In our tests on ten oxides and oxychlorides of divalent Cu, the gap in r²SCAN with a U missed measured ones by 0.4 eV on average, and was from 1.0 too narrow to 0.4 too wide.", "r²SCAN+U can choose the wrong magnetic order, or give one to a crystal that really has none."], "caution": "The crystal's structure or ground state is in some doubt; see the notes after the results.", "values": {"filled_shells": {"Cu 3d": {"electrons_per_atom": 9.2, "centre_eV": -3.29, "lower_mark_eV": -5.5, "upper_mark_eV": -1.3}, "Zn 3d": {"electrons_per_atom": 9.9, "centre_eV": -4.52, "lower_mark_eV": -5.6, "upper_mark_eV": -2.6}, "Te 5s": {"electrons_per_atom": 0.7, "centre_eV": -10.13, "lower_mark_eV": -10.4, "upper_mark_eV": -7.1}, "Te 5p": {"electrons_per_atom": 1.2, "centre_eV": -5.94, "lower_mark_eV": -6.9, "upper_mark_eV": -2.6}, "O 2p": {"electrons_per_atom": 5.2, "centre_eV": -3.11, "lower_mark_eV": -6.5, "upper_mark_eV": -0.6}}, "shares_within_0.3_eV_of_the_valence_band_top_percent": {"O 2p": 74, "Cu 3d": 17, "Zn 3d": 7, "the rest": 2}, "shares_within_0.3_eV_of_the_conduction_band_bottom_percent": {"Cu 3d": 58, "O 2p": 26, "Te 5s": 5, "the rest": 11}, "shares_of_the_highest_filled_state_percent": {"O 2p": 74, "Cu 3d": 18, "Zn 3d": 7, "the rest": 2}, "shares_of_the_lowest_empty_state_percent": {"Te 5s": 17, "O 2p": 17, "Cu 3d": 1, "Zn 3d": 1, "the rest": 64}}, "structure": {"cell": {"a": 9.592}, "sites": [["Cu", "12b", 0.4683, 0, 0.25], ["Zn", "12b", 0.965, 0, 0.25], ["Te", "8a", 0.2532, 0.2532, 0.2532], ["O", "24c", 0.1052, 0.3731, 0.825], ["O", "24c", 0.1094, 0.1314, 0.3288]], "relaxed_in": "r²SCAN+U (U = 3 eV on Cu)", "starting_structure": "a calculated one from the Materials Project"}, "ground_state": {"method": "r²SCAN+U", "program": "our DFT code", "energy_above_hull_meV_per_atom": 24, "magnetic_order": "antiferromagnetic", "kind_of_order_is_decided_in_this_method": false}, "notes_on_the_results": {"notes": ["The remaining notes are on the crystal's structure and ground state.", "The magnetic order is undecided, since the lowest states are too close to rank with confidence.", "The electrons with a U may settle in several states, and this is the lowest that a search found in this cell."]}, "run_times": {"this_property": ["Our DFT code, r²SCAN+U single point with density of states (40 atoms, 4×4×4 k-mesh, 8×8×8 k-mesh for the density of states, spin-polarised): 6.0 min on 16 vCPUs (AMD EPYC)."]}}